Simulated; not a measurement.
{"material": "amorphous SiO₂/largely crystalline HfO₂ with an oxide layer of 75% Sc and 25% C", "family": "dipole layers between amorphous silica and largely crystalline hafnia", "design": {"dopant": "Sc", "codopant": "C", "share": 25}, "added_cations_1e14_per_cm2": {"C": 1.81, "Sc": 5.44}, "method": "Learned potentials made this structure. NEP89 quenched the two films, and PET-MAD relaxed them, and then, with every mass set to 25 u, melted the middle of the stack at 5000 K, held it at 3200 K for 4.5 ps, cooled it to 1400 K in 9 ps and then to 100 K, and relaxed it. r²SCAN at 500 eV (PAW, Γ point, dipole correction) then relaxed it for up to 12 steps, towards 0.12 eV/Å. Atoms tagged 0 stayed where the potentials put them, and those tagged 2 moved as one body. The undoped stacks' and crystalline oxides' values were calculated beforehand in the DFT code, with the same PAW files. A threshold shift is the vacuum step of a blank, which is the same stack with a layer of HfO₂, less this stack's. In trials with C alone, no chain of bonds joined the silica to the hafnia in 12 of 16 cells. The shift of such a cell is that of two separate faces with the oxide between them, and not of a bonded gate stack. About half of the carbon was free CO₂.", "check_against_measurements": "This method missed its check: for six elements, differences between mean shifts were 0.32 V off, where 0.25 was allowed and predicting no change gives 0.44. That supports a large change's direction, and not its size. The other quantities are unchecked. No measured shift was compared for C. Measured with Sc alone, in other stacks: −0.05 V for a whole film of its oxide, with fixed charge taken out (Adachi et al., ECS Transactions 11(4), 157, 2007).", "limits": "There is no silicon channel, gate metal or fixed charge, and the layer was put at the interface by hand. The potentials have no explicit long-range electrostatics. PET-MAD's energies favour large dipoles more than r²SCAN's do, so it probably exaggerates differences between layers. The slab's free faces can set its gap. The melt's height is fixed by an assumed volume for each oxide, which the added thickness mostly repeats.", "note": "This is one small glass. Its step scatters from glass to glass by 0.6 to 1.2 V, depending on the layer, so only the mean of many is a prediction. A state's shares are as the DFT code divides it among the atoms, and another division would give other shares.", "zero_of_the_shifts": "The blank only adds HfO₂ to HfO₂, which should shift nothing, yet its vacuum step lies 0.26 ± 0.05 V from that of the stack with no layer, for an unknown cause. So the zero of these shifts is unsure by about that much, and those from the blank were mostly more negative than the measured ones. This layer's mean shift is negative from the blank and positive from the stack with no layer, so the calculation doesn't show which way it moves a threshold.", "threshold_shift_of_all_cells_V": {"mean": -0.112, "standard_error": 0.085, "cells": 128, "mean_from_the_stack_with_no_layer": 0.152}, "r2SCAN": {"vacuum_step_hafnia_less_silica_eV": -1.471, "slab_gap_eV": 4.371, "highest_filled_state_shares": {"O": 0.96, "Si": 0.0, "Hf": 0.03, "C": 0.0, "Sc": 0.01}, "lowest_empty_state_shares": {"O": 0.39, "Si": 0.0, "Hf": 0.59, "C": 0.0, "Sc": 0.02}, "threshold_shift_V": -0.37, "largest_force_left_eV_per_angstrom": 2.039, "dopants": {"C": {"effective_coordination_number": 2.0, "oxygen_bond_angstrom": 1.165, "share_of_its_oxygens_on_Si": 0.0, "share_of_its_oxygens_on_Hf": 0.0}, "Sc": {"effective_coordination_number": 5.09, "oxygen_bond_angstrom": 2.078, "share_of_its_oxygens_on_Si": 0.19, "share_of_its_oxygens_on_Hf": 0.81}}, "Si_O_Si_bridges": 43, "oxygens_on_one_Si": 10, "O_O_bonds": 0}, "structure_from_the_learned_potentials": {"cell_angstrom": [10.5, 10.5, 29.0], "elements": "O Si O Si O O Si Si O Si O Si O O O O Si O O O O Si Si O O O Si O O O O O Si O O O O Si O O O O Si O O Si Si Si O O O Si O O Si O O O O O O Si Si O O O O O Si Si Si Si O Hf O O Hf O O O Hf Hf O O O Hf O Hf O Hf O O Hf O O O O Hf O O O O O Hf Hf O O Hf Hf O O Hf Hf O Hf O O Hf O O O O O O O O Hf O Hf O Hf O O O O O O Hf O O O Hf Hf Hf O O O O C O Sc Sc O O O Sc O O O O Sc Sc Sc O C", "tags": "001110000111110001010111100110010101011101101011111100110110000000000011112222222112121111212222121111112121222222222121111222211122121211112111111111111111111111111", "positions_angstrom": [[10.264, 2.8, 5.345], [2.263, 7.018, 6.89], [2.555, 6.948, 15.112], [7.08, 2.017, 13.364], [6.247, 9.947, 10.598], [3.798, 2.827, 8.135], [10.419, 5.594, 7.385], [8.931, 3.667, 5.854], [3.517, 6.931, 5.887], [2.562, 5.332, 14.663], [8.6, 0.18, 11.494], [3.693, 2.613, 9.719], [7.386, 1.429, 9.562], [4.917, 1.706, 10.226], [2.628, 7.058, 8.47], [5.298, 7.05, 7.711], [6.586, 6.3, 8.303], [5.844, 1.269, 12.579], [7.691, 7.498, 8.368], [9.98, 5.878, 12.955], [1.378, 5.684, 6.707], [1.52, 1.673, 11.309], [5.208, 0.544, 11.29], [9.505, 2.491, 9.948], [0.648, 0.329, 10.941], [4.754, 1.205, 6.193], [3.985, 2.627, 6.53], [8.418, 9.705, 8.604], [3.965, 10.194, 11.842], [5.816, 10.239, 8.164], [1.142, 0.468, 5.976], [6.998, 7.484, 11.302], [9.658, 3.0, 8.416], [1.306, 0.642, 15.748], [2.437, 2.69, 5.982], [2.418, 1.677, 9.972], [10.167, 6.987, 8.162], [5.734, 6.525, 11.031], [3.518, 3.922, 10.687], [4.017, 4.766, 15.122], [7.506, 3.908, 5.068], [2.046, 8.589, 10.467], [7.047, 10.405, 9.16], [3.308, 9.922, 7.286], [2.232, 1.344, 12.748], [5.055, 7.336, 6.123], [0.83, 9.532, 9.965], [9.108, 8.157, 8.764], [6.223, 5.655, 9.73], [8.038, 2.549, 12.137], [9.996, 8.55, 10.081], [2.218, 4.522, 11.522], [1.452, 8.335, 6.382], [1.031, 9.946, 8.382], [2.749, 7.173, 10.085], [1.134, 3.277, 11.511], [5.306, 8.948, 5.9], [1.905, 5.925, 10.753], [7.408, 0.912, 14.503], [5.923, 6.235, 5.258], [10.247, 4.506, 8.568], [1.723, 9.815, 6.96], [6.281, 4.722, 5.829], [6.855, 5.044, 7.318], [4.933, 3.802, 5.901], [8.547, 2.899, 7.237], [9.44, 5.187, 6.164], [0.447, 2.175, 7.83], [0.943, 2.064, 6.261], [4.836, 10.209, 6.858], [3.068, 10.494, 13.178], [8.432, 1.632, 10.832], [10.391, 2.287, 14.942], [1.415, 6.59, 16.882], [0.66, 6.361, 23.869], [0.654, 8.803, 23.93], [9.409, 2.415, 23.508], [2.405, 6.41, 21.91], [4.155, 6.36, 23.867], [2.406, 1.163, 21.926], [2.405, 7.656, 23.499], [4.095, 3.899, 18.578], [9.373, 0.29, 18.175], [9.406, 9.135, 22.117], [0.814, 8.472, 16.624], [5.908, 2.415, 23.508], [4.09, 2.542, 20.048], [5.836, 1.409, 19.789], [5.64, 5.487, 18.103], [2.544, 6.688, 19.802], [5.903, 6.414, 21.909], [4.576, 8.834, 16.319], [0.658, 4.998, 22.392], [2.406, 3.881, 22.111], [7.657, 8.803, 23.932], [0.657, 3.56, 23.926], [7.624, 0.035, 20.213], [9.406, 7.659, 23.5], [2.394, 2.729, 18.18], [10.273, 5.78, 17.95], [6.256, 8.965, 13.614], [5.814, 2.884, 18.203], [4.162, 5.199, 20.228], [9.655, 6.61, 19.728], [4.156, 10.25, 22.408], [0.588, 0.043, 20.257], [9.409, 6.411, 21.913], [0.729, 3.919, 18.615], [7.658, 10.251, 22.41], [5.908, 3.886, 22.113], [7.658, 1.118, 23.885], [2.407, 2.413, 23.508], [0.656, 10.25, 22.409], [9.41, 3.881, 22.109], [7.66, 4.997, 22.39], [0.66, 1.116, 23.885], [4.155, 8.801, 23.928], [9.359, 1.511, 19.806], [4.158, 1.115, 23.884], [7.722, 5.562, 20.017], [4.158, 0.04, 20.265], [9.35, 3.173, 18.324], [2.399, 5.239, 18.28], [5.908, 9.139, 22.121], [7.66, 3.56, 23.923], [5.907, 1.167, 21.926], [5.906, 7.657, 23.499], [1.378, 4.888, 15.682], [7.659, 9.622, 18.264], [7.201, 9.064, 16.365], [4.156, 4.997, 22.391], [2.406, 9.136, 22.117], [7.569, 2.593, 20.057], [9.407, 1.162, 21.927], [0.841, 7.775, 19.788], [7.655, 6.363, 23.863], [9.01, 8.224, 18.824], [2.379, 1.251, 19.758], [0.686, 5.184, 20.27], [5.831, 0.147, 18.221], [4.156, 3.558, 23.924], [5.727, 5.017, 14.159], [5.944, 10.106, 15.062], [5.784, 6.557, 19.814], [6.674, 6.23, 15.292], [2.11, 9.297, 13.637], [4.181, 7.803, 20.122], [2.872, 7.61, 17.97], [9.671, 6.98, 13.033], [2.389, 10.312, 18.324], [0.477, 9.394, 18.493], [2.591, 9.033, 15.504], [0.662, 2.51, 20.042], [4.282, 7.186, 10.613], [2.428, 4.948, 13.087], [4.162, 9.255, 18.566], [6.634, 3.324, 14.177], [3.99, 0.189, 14.535], [9.358, 8.101, 13.131], [6.271, 8.058, 18.621], [7.486, 3.939, 18.609], [5.976, 7.389, 16.657], [7.556, 9.107, 12.168], [5.478, 5.603, 12.329], [0.596, 1.463, 15.323]]}, "structure_after_r2SCAN": {"cell_angstrom": [10.5, 10.5, 29.0], "elements": "O Si O Si O O Si Si O Si O Si O O O O Si O O O O Si Si O O O Si O O O O O Si O O O O Si O O O O Si O O Si Si Si O O O Si O O Si O O O O O O Si Si O O O O O Si Si Si Si O Hf O O Hf O O O Hf Hf O O O Hf O Hf O Hf O O Hf O O O O Hf O O O O O Hf Hf O O Hf Hf O O Hf Hf O Hf O O Hf O O O O O O O O Hf O Hf O Hf O O O O O O Hf O O O Hf Hf Hf O O O O C O Sc Sc O O O Sc O O O O Sc Sc Sc O C", "tags": "001110000111110001010111100110010101011101101011111100110110000000000011112222222112121111212222121111112121222222222121111222211122121211112111111111111111111111111", "positions_angstrom": [[10.264, 2.8, 5.345], [2.263, 7.018, 6.89], [2.525, 6.571, 14.677], [7.129, 2.219, 13.226], [6.346, 9.94, 10.574], [3.798, 2.827, 8.135], [10.419, 5.594, 7.385], [8.931, 3.667, 5.854], [3.517, 6.931, 5.887], [2.52, 4.913, 14.676], [8.63, 0.282, 11.522], [3.771, 2.519, 9.694], [7.442, 1.431, 9.471], [5.016, 1.647, 10.19], [2.628, 7.058, 8.47], [5.298, 7.05, 7.711], [6.586, 6.3, 8.303], [5.903, 1.305, 12.576], [7.691, 7.498, 8.368], [10.202, 5.841, 13.075], [1.378, 5.684, 6.707], [1.544, 1.667, 11.202], [5.297, 0.512, 11.294], [9.555, 2.485, 9.928], [0.638, 0.337, 10.898], [4.754, 1.205, 6.193], [3.985, 2.627, 6.53], [8.44, 9.699, 8.541], [4.02, 10.214, 11.842], [5.816, 10.239, 8.164], [1.142, 0.468, 5.976], [7.011, 7.448, 11.337], [9.658, 3.0, 8.416], [0.967, 1.347, 15.461], [2.437, 2.69, 5.982], [2.508, 1.563, 9.922], [10.167, 6.987, 8.162], [5.713, 6.575, 10.987], [3.633, 3.828, 10.64], [3.956, 4.472, 15.383], [7.506, 3.908, 5.068], [2.001, 8.554, 10.481], [7.079, 10.408, 9.112], [3.308, 9.922, 7.286], [2.256, 1.422, 12.646], [5.055, 7.336, 6.123], [0.816, 9.522, 9.957], [9.11, 8.158, 8.736], [6.225, 5.665, 9.726], [7.98, 2.72, 11.945], [9.948, 8.569, 10.088], [2.368, 4.416, 11.495], [1.452, 8.335, 6.382], [1.031, 9.946, 8.382], [2.802, 7.193, 10.086], [1.185, 3.282, 11.316], [5.306, 8.948, 5.9], [2.123, 5.912, 10.892], [7.588, 1.246, 14.425], [5.923, 6.235, 5.258], [10.247, 4.506, 8.568], [1.723, 9.815, 6.96], [6.281, 4.722, 5.829], [6.855, 5.044, 7.318], [4.933, 3.802, 5.901], [8.547, 2.899, 7.237], [9.44, 5.187, 6.164], [0.447, 2.175, 7.83], [0.943, 2.064, 6.261], [4.836, 10.209, 6.858], [3.128, 10.633, 13.152], [8.435, 1.679, 10.768], [10.232, 2.649, 13.953], [1.511, 6.924, 16.35], [0.894, 6.654, 23.215], [0.888, 9.095, 23.277], [9.643, 2.707, 22.854], [2.639, 6.703, 21.257], [4.389, 6.652, 23.214], [2.64, 1.455, 21.273], [2.639, 7.949, 22.846], [4.296, 4.21, 17.753], [9.576, 0.593, 17.612], [9.64, 9.428, 21.464], [0.905, 8.788, 16.156], [6.142, 2.707, 22.854], [4.301, 2.842, 19.303], [6.051, 1.764, 19.124], [5.951, 5.824, 17.436], [2.748, 6.96, 19.192], [6.137, 6.707, 21.256], [4.82, 9.083, 15.974], [0.892, 5.29, 21.739], [2.64, 4.173, 21.457], [7.891, 9.095, 23.279], [0.891, 3.852, 23.273], [7.817, 0.365, 19.601], [9.64, 7.951, 22.847], [2.64, 3.02, 17.475], [10.35, 6.08, 17.327], [6.362, 9.246, 13.426], [6.058, 3.208, 17.528], [4.401, 5.469, 19.531], [9.863, 6.851, 19.138], [4.39, 10.542, 21.755], [0.882, 0.338, 19.632], [9.643, 6.703, 21.26], [0.926, 4.198, 17.754], [7.892, 10.543, 21.757], [6.142, 4.178, 21.46], [7.892, 1.41, 23.232], [2.641, 2.705, 22.855], [0.89, 10.542, 21.756], [9.644, 4.173, 21.455], [7.894, 5.289, 21.736], [0.894, 1.408, 23.231], [4.388, 9.094, 23.275], [9.568, 1.879, 19.167], [4.392, 1.408, 23.23], [7.936, 5.837, 19.395], [4.397, 0.351, 19.614], [9.526, 3.45, 17.643], [2.587, 5.592, 17.68], [6.142, 9.432, 21.467], [7.894, 3.852, 23.27], [6.141, 1.459, 21.273], [6.14, 7.95, 22.846], [1.27, 4.6, 15.665], [7.906, 9.916, 17.719], [7.477, 9.277, 15.858], [4.39, 5.289, 21.738], [2.639, 9.428, 21.464], [7.774, 2.928, 19.418], [9.641, 1.454, 21.274], [1.046, 8.025, 19.187], [7.889, 6.655, 23.21], [9.228, 8.533, 18.316], [2.61, 1.583, 19.046], [0.886, 5.435, 19.597], [6.082, 0.474, 17.527], [4.39, 3.85, 23.271], [5.432, 5.035, 14.007], [6.063, 10.475, 14.826], [6.011, 6.8, 19.193], [6.543, 6.38, 14.71], [2.226, 9.484, 13.78], [4.394, 8.059, 19.532], [3.002, 7.989, 17.347], [9.835, 6.929, 13.05], [2.644, 10.62, 17.573], [0.584, 9.664, 17.991], [2.802, 9.611, 15.667], [0.895, 2.79, 19.254], [4.358, 7.364, 10.486], [2.68, 4.462, 13.121], [4.523, 9.493, 18.09], [6.578, 3.519, 13.954], [4.08, 0.541, 14.443], [9.472, 8.04, 13.064], [6.491, 8.391, 18.122], [7.708, 4.261, 17.929], [6.267, 7.679, 16.11], [7.72, 9.084, 12.076], [5.225, 5.653, 12.204], [0.342, 2.003, 14.724]]}, "run_times": ["melt and quench of 2 cells with the learned potential PET-MAD, 64 runs (165 atoms): 2,082 to 5,912 s each on 4 vCPUs (AMD EPYC, Intel Xeon).", "r²SCAN relaxation, 128 runs (165 atoms): 123 to 1,053 s each on 16 vCPUs (AMD EPYC, Intel Xeon).", "HSE06 single point, 4 runs (165 atoms): 531 to 640 s each on 16 vCPUs (AMD EPYC, Intel Xeon)."]}